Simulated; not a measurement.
{"material": "amorphous SiO₂/largely crystalline HfO₂ with an oxide layer of 75% Zr and 25% Sn", "family": "dipole layers between amorphous silica and largely crystalline hafnia", "design": {"dopant": "Zr", "codopant": "Sn", "share": 25}, "added_cations_1e14_per_cm2": {"Sn": 1.81, "Zr": 5.44}, "method": "Learned potentials made this structure. NEP89 quenched the two films, and PET-MAD relaxed them, and then, with every mass set to 25 u, melted the middle of the stack at 5000 K, held it at 3200 K for 4.5 ps, cooled it to 1400 K in 9 ps and then to 100 K, and relaxed it. r²SCAN at 500 eV (PAW, Γ point, dipole correction) then relaxed it for up to 12 steps, towards 0.12 eV/Å. Atoms tagged 0 stayed where the potentials put them, and those tagged 2 moved as one body. The undoped stacks' and crystalline oxides' values were calculated beforehand in the DFT code, with the same PAW files. A threshold shift is the vacuum step of a blank, which is the same stack with a layer of HfO₂, less this stack's.", "check_against_measurements": "This method missed its check: for six elements, differences between mean shifts were 0.32 V off, where 0.25 was allowed and predicting no change gives 0.44. That supports a large change's direction, and not its size. The other quantities are unchecked. No measured shift was compared for Sn. No measured shift was compared for Zr.", "limits": "There is no silicon channel, gate metal or fixed charge, and the layer was put at the interface by hand. The potentials have no explicit long-range electrostatics. PET-MAD's energies favour large dipoles more than r²SCAN's do, so it probably exaggerates differences between layers. The slab's free faces can set its gap. The melt's height is fixed by an assumed volume for each oxide, which the added thickness mostly repeats.", "note": "This is one small glass. Its step scatters from glass to glass by 0.6 to 1.2 V, depending on the layer, so only the mean of many is a prediction. A state's shares are as the DFT code divides it among the atoms, and another division would give other shares.", "zero_of_the_shifts": "The blank only adds HfO₂ to HfO₂, which should shift nothing, yet its vacuum step lies 0.26 ± 0.05 V from that of the stack with no layer, for an unknown cause. So the zero of these shifts is unsure by about that much, and those from the blank were mostly more negative than the measured ones. This layer's mean shift is negative from the blank and positive from the stack with no layer, so the calculation doesn't show which way it moves a threshold.", "threshold_shift_of_all_cells_V": {"mean": -0.15, "standard_error": 0.069, "cells": 124, "mean_from_the_stack_with_no_layer": 0.107}, "r2SCAN": {"vacuum_step_hafnia_less_silica_eV": -0.62, "slab_gap_eV": 3.26, "highest_filled_state_shares": {"O": 0.95, "Si": 0.0, "Hf": 0.04, "Sn": 0.0, "Zr": 0.0}, "lowest_empty_state_shares": {"O": 0.52, "Si": 0.04, "Hf": 0.02, "Sn": 0.24, "Zr": 0.18}, "threshold_shift_V": -1.075, "largest_force_left_eV_per_angstrom": 0.116, "dopants": {"Sn": {"effective_coordination_number": 4.98, "oxygen_bond_angstrom": 2.04, "share_of_its_oxygens_on_Si": 0.55, "share_of_its_oxygens_on_Hf": 0.36}, "Zr": {"effective_coordination_number": 4.93, "oxygen_bond_angstrom": 2.074, "share_of_its_oxygens_on_Si": 0.41, "share_of_its_oxygens_on_Hf": 0.52}}, "Si_O_Si_bridges": 40, "oxygens_on_one_Si": 16, "O_O_bonds": 0}, "structure_from_the_learned_potentials": {"cell_angstrom": [10.5, 10.5, 29.0], "elements": "O O O O O Si Si O O O O O O O Si O O Si O O O Si Si Si Si O O Si O O O Si O Si O O O O O O O Si O O O Si O Si O O Si Si O O Si O Si O O Si Si O O O Si O Si O O Si O Si O O O O Hf Hf O Hf Hf O O O O O O O O Hf O O Hf Hf O Hf O Hf Hf O O O Hf O Hf Hf O Hf O Hf O O O O Hf O Hf Hf O Hf O Hf O Hf O O O O O O O O O O O O O O O Hf Hf Hf O O O O Sn O Zr O O O O O O Zr Zr O Zr Zr O O O Sn O O O Zr", "tags": "000100001100000111100001011101001111100100100110101111101101001110011110211212212211111222212122211111211222112122121222111211122212112221212112111111111111111111111111", "positions_angstrom": [[8.595, 2.858, 5.079], [7.49, 2.323, 7.389], [4.572, 2.184, 7.673], [4.018, 7.891, 10.026], [8.938, 7.068, 8.33], [7.246, 3.088, 5.98], [4.482, 1.883, 6.084], [7.182, 4.684, 6.262], [4.256, 3.238, 13.186], [2.507, 9.897, 10.32], [0.291, 10.341, 7.743], [3.583, 8.041, 5.627], [9.866, 8.601, 6.037], [5.073, 6.066, 6.191], [10.054, 2.414, 5.681], [10.411, 4.73, 11.694], [4.129, 6.194, 12.193], [4.624, 1.584, 9.178], [3.167, 1.911, 9.877], [5.875, 2.416, 5.4], [7.478, 7.368, 6.229], [3.532, 6.531, 6.231], [8.811, 2.454, 8.311], [7.243, 7.811, 12.153], [6.568, 6.095, 6.766], [9.245, 3.545, 9.416], [1.823, 7.215, 11.459], [2.609, 0.876, 10.999], [2.935, 6.519, 7.752], [3.234, 5.359, 9.994], [10.207, 0.818, 5.343], [3.209, 9.513, 6.215], [3.6, 5.984, 15.556], [10.384, 0.054, 11.465], [0.467, 9.467, 12.489], [1.057, 1.202, 11.347], [8.865, 1.1, 9.167], [2.65, 5.409, 5.417], [6.499, 6.269, 8.387], [5.744, 2.27, 10.116], [4.184, 0.282, 5.839], [2.167, 3.931, 5.958], [0.766, 5.394, 9.281], [8.343, 9.506, 7.856], [10.048, 2.59, 7.291], [7.757, 6.7, 9.391], [3.806, 0.79, 12.146], [9.527, 10.202, 8.753], [8.602, 5.689, 10.281], [0.786, 3.398, 5.255], [3.302, 6.711, 10.919], [1.443, 8.219, 12.71], [10.056, 9.627, 10.154], [4.847, 10.45, 9.296], [7.341, 4.864, 13.336], [2.064, 4.099, 7.593], [3.66, 9.321, 9.336], [2.858, 8.76, 13.215], [1.741, 9.798, 5.619], [9.969, 4.821, 10.113], [8.673, 8.107, 7.061], [3.147, 9.31, 7.817], [6.864, 3.811, 12.222], [5.739, 8.224, 12.563], [8.023, 0.136, 13.103], [3.262, 2.797, 5.554], [2.335, 5.307, 8.663], [7.267, 7.78, 10.51], [8.114, 9.014, 12.825], [2.224, 5.056, 15.742], [9.032, 0.768, 11.992], [0.245, 10.005, 6.153], [3.95, 2.719, 23.854], [5.094, 2.709, 20.262], [5.19, 4.447, 18.359], [1.508, 2.718, 23.915], [9.177, 1.126, 19.807], [2.657, 4.468, 23.489], [9.158, 7.968, 21.9], [3.684, 0.95, 19.605], [0.069, 6.217, 22.39], [9.198, 9.723, 23.851], [5.121, 6.263, 20.288], [2.644, 6.264, 20.135], [5.096, 9.667, 20.188], [5.187, 1.21, 18.189], [10.334, 2.899, 16.194], [9.198, 2.722, 23.853], [6.756, 2.72, 23.908], [2.656, 0.968, 23.488], [6.437, 0.97, 22.09], [10.352, 6.194, 20.281], [7.903, 4.47, 23.482], [3.708, 4.389, 19.814], [1.508, 9.716, 23.914], [0.071, 2.72, 22.385], [9.16, 0.976, 21.897], [1.176, 6.151, 18.716], [6.376, 2.785, 18.469], [10.098, 7.466, 18.082], [4.623, 9.115, 15.19], [2.592, 2.63, 19.727], [2.657, 7.967, 23.491], [6.94, 9.93, 16.419], [8.512, 0.574, 16.515], [5.319, 6.22, 22.38], [6.433, 4.47, 22.091], [7.904, 7.969, 23.483], [2.425, 3.533, 16.172], [3.56, 8.105, 16.497], [3.91, 0.97, 21.903], [10.293, 1.094, 18.126], [6.757, 6.22, 23.906], [3.95, 9.722, 23.86], [9.01, 7.843, 19.749], [3.908, 7.974, 21.904], [3.65, 8.095, 19.747], [7.906, 0.97, 23.48], [1.185, 0.969, 22.099], [0.072, 9.718, 22.384], [7.856, 6.138, 20.141], [9.015, 4.457, 19.796], [4.913, 7.378, 17.928], [5.319, 2.72, 22.382], [1.723, 8.895, 16.118], [2.374, 9.831, 19.889], [10.32, 2.792, 20.273], [1.183, 4.47, 22.103], [1.51, 6.217, 23.921], [3.953, 6.22, 23.857], [7.297, 8.161, 18.746], [6.758, 9.721, 23.908], [3.968, 9.546, 17.865], [10.003, 9.679, 20.076], [9.154, 4.476, 21.898], [3.906, 4.474, 21.901], [9.198, 6.219, 23.862], [7.829, 2.796, 19.841], [1.185, 7.964, 22.102], [6.038, 9.739, 18.132], [5.319, 9.721, 22.385], [6.356, 6.202, 18.741], [7.679, 0.482, 18.641], [6.435, 7.971, 22.092], [1.745, 4.914, 14.148], [8.5, 0.631, 14.528], [5.56, 2.301, 12.068], [8.673, 4.257, 14.101], [1.311, 2.835, 17.768], [6.412, 0.598, 12.856], [9.889, 9.572, 16.61], [7.8, 6.369, 12.761], [2.326, 4.581, 18.345], [2.305, 1.022, 17.803], [7.633, 2.515, 16.761], [4.62, 9.612, 13.333], [4.259, 5.077, 13.765], [9.438, 6.138, 15.428], [8.912, 4.147, 16.376], [10.382, 5.401, 13.539], [2.188, 7.87, 18.294], [0.553, 7.36, 13.806], [7.7, 4.762, 18.02], [10.495, 7.744, 16.008], [1.289, 6.118, 16.527], [6.138, 5.163, 14.378], [10.248, 4.489, 18.162], [1.217, 9.902, 18.049]]}, "structure_after_r2SCAN": {"cell_angstrom": [10.5, 10.5, 29.0], "elements": "O O O O O Si Si O O O O O O O Si O O Si O O O Si Si Si Si O O Si O O O Si O Si O O O O O O O Si O O O Si O Si O O Si Si O O Si O Si O O Si Si O O O Si O Si O O Si O Si O O O O Hf Hf O Hf Hf O O O O O O O O Hf O O Hf Hf O Hf O Hf Hf O O O Hf O Hf Hf O Hf O Hf O O O O Hf O Hf Hf O Hf O Hf O Hf O O O O O O O O O O O O O O O Hf Hf Hf O O O O Sn O Zr O O O O O O Zr Zr O Zr Zr O O O Sn O O O Zr", "tags": "000100001100000111100001011101001111100100100110101111101101001110011110211212212211111222212122211111211222112122121222111211122212112221212112111111111111111111111111", "positions_angstrom": [[8.595, 2.858, 5.079], [7.49, 2.323, 7.389], [4.572, 2.184, 7.673], [4.09, 7.866, 9.988], [8.938, 7.068, 8.33], [7.246, 3.088, 5.98], [4.482, 1.883, 6.084], [7.182, 4.684, 6.262], [4.363, 3.191, 13.144], [2.582, 9.872, 10.329], [0.291, 10.341, 7.743], [3.583, 8.041, 5.627], [9.866, 8.601, 6.037], [5.073, 6.066, 6.191], [10.054, 2.414, 5.681], [10.475, 4.685, 11.664], [4.249, 6.145, 12.131], [4.672, 1.566, 9.169], [3.229, 1.883, 9.893], [5.875, 2.416, 5.4], [7.478, 7.368, 6.229], [3.532, 6.531, 6.231], [8.811, 2.454, 8.311], [7.308, 7.757, 12.166], [6.568, 6.095, 6.766], [9.247, 3.553, 9.401], [1.914, 7.172, 11.433], [2.696, 0.842, 11.022], [2.935, 6.519, 7.752], [3.265, 5.326, 9.967], [10.207, 0.818, 5.343], [3.209, 9.513, 6.215], [3.723, 5.878, 15.538], [10.471, 0.012, 11.463], [0.54, 9.392, 12.457], [1.146, 1.158, 11.38], [8.87, 1.101, 9.165], [2.65, 5.409, 5.417], [6.499, 6.269, 8.387], [5.812, 2.241, 10.092], [4.184, 0.282, 5.839], [2.167, 3.931, 5.958], [0.771, 5.411, 9.262], [8.343, 9.506, 7.856], [10.048, 2.59, 7.291], [7.766, 6.682, 9.394], [3.911, 0.746, 12.141], [9.527, 10.202, 8.753], [8.637, 5.689, 10.28], [0.786, 3.398, 5.255], [3.388, 6.68, 10.887], [1.532, 8.16, 12.692], [10.098, 9.625, 10.136], [4.901, 10.43, 9.253], [7.446, 4.799, 13.3], [2.064, 4.099, 7.593], [3.712, 9.303, 9.32], [2.944, 8.711, 13.192], [1.741, 9.798, 5.619], [9.992, 4.812, 10.102], [8.673, 8.107, 7.061], [3.147, 9.31, 7.817], [6.987, 3.733, 12.184], [5.819, 8.147, 12.634], [8.119, 0.08, 13.091], [3.262, 2.797, 5.554], [2.335, 5.307, 8.663], [7.279, 7.75, 10.521], [8.202, 8.963, 12.798], [2.342, 4.957, 15.718], [9.126, 0.73, 11.994], [0.245, 10.005, 6.153], [4.059, 2.62, 23.823], [5.201, 2.62, 20.226], [5.28, 4.356, 18.329], [1.617, 2.62, 23.884], [9.279, 1.033, 19.776], [2.767, 4.369, 23.458], [9.267, 7.869, 21.87], [3.786, 0.852, 19.582], [0.178, 6.118, 22.36], [9.308, 9.624, 23.82], [5.225, 6.163, 20.261], [2.743, 6.156, 20.114], [5.198, 9.563, 20.153], [5.289, 1.116, 18.163], [10.437, 2.826, 16.136], [9.307, 2.623, 23.822], [6.866, 2.621, 23.877], [2.766, 0.869, 23.457], [6.547, 0.872, 22.059], [10.452, 6.097, 20.248], [8.013, 4.371, 23.451], [3.808, 4.284, 19.787], [1.617, 9.617, 23.882], [0.18, 2.621, 22.354], [9.269, 0.877, 21.866], [1.282, 6.044, 18.695], [6.464, 2.7, 18.434], [10.192, 7.353, 18.053], [4.697, 8.989, 15.19], [2.696, 2.521, 19.698], [2.766, 7.868, 23.46], [7.011, 9.862, 16.378], [8.596, 0.48, 16.504], [5.428, 6.121, 22.35], [6.542, 4.372, 22.06], [8.013, 7.87, 23.452], [2.527, 3.434, 16.149], [3.63, 7.99, 16.503], [4.019, 0.872, 21.872], [10.374, 1.017, 18.081], [6.866, 6.122, 23.875], [4.06, 9.624, 23.829], [9.108, 7.742, 19.722], [4.018, 7.875, 21.873], [3.757, 7.983, 19.733], [8.016, 0.872, 23.449], [1.295, 0.87, 22.068], [0.182, 9.619, 22.353], [7.953, 6.043, 20.119], [9.112, 4.36, 19.767], [4.986, 7.27, 17.926], [5.429, 2.621, 22.351], [1.793, 8.794, 16.119], [2.482, 9.739, 19.857], [10.417, 2.698, 20.233], [1.293, 4.372, 22.072], [1.619, 6.118, 23.89], [4.062, 6.121, 23.826], [7.401, 8.06, 18.709], [6.867, 9.622, 23.878], [4.059, 9.455, 17.811], [10.119, 9.577, 20.018], [9.264, 4.377, 21.867], [4.015, 4.375, 21.87], [9.308, 6.12, 23.831], [7.933, 2.701, 19.788], [1.295, 7.865, 22.071], [6.132, 9.65, 18.103], [5.428, 9.622, 22.354], [6.458, 6.117, 18.72], [7.776, 0.372, 18.623], [6.544, 7.872, 22.061], [1.871, 4.836, 14.12], [8.61, 0.548, 14.517], [5.664, 2.238, 12.046], [8.773, 4.198, 14.068], [1.398, 2.724, 17.726], [6.511, 0.545, 12.848], [9.952, 9.463, 16.594], [7.882, 6.314, 12.744], [2.416, 4.466, 18.326], [2.39, 0.921, 17.771], [7.73, 2.425, 16.735], [4.706, 9.558, 13.371], [4.359, 5.031, 13.719], [9.545, 6.057, 15.396], [9.007, 4.055, 16.356], [10.495, 5.316, 13.528], [2.279, 7.776, 18.292], [0.661, 7.281, 13.783], [7.793, 4.686, 17.983], [10.579, 7.652, 16.005], [1.414, 6.034, 16.498], [6.236, 5.087, 14.334], [10.336, 4.389, 18.123], [1.309, 9.803, 18.048]]}, "run_times": ["melt and quench of 2 cells with the learned potential PET-MAD, 64 runs (168 atoms): 4,384 to 7,392 s each on 4 vCPUs (AMD EPYC).", "r²SCAN relaxation, 128 runs (168 atoms): 112 to 1,447 s each on 16 vCPUs (AMD EPYC, Intel Xeon).", "HSE06 single point, 4 runs (168 atoms): 461 to 690 s each on 16 vCPUs (AMD EPYC, Intel Xeon)."]}